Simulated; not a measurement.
{"formula": "LiBr", "space_group": "Fm-3m", "property": "the electronic and static permittivities, Born charges and optical vibrations at Γ", "method": {"name": "the dielectric response, starting from the crystal as relaxed in HSE06", "program": "our DFT code", "run_in": "HSE06", "as_run": ["Our DFT code calculated the response to a field and the vibrations at Γ by perturbation theory in HSE06, for the relaxed crystal."], "by_quantity": ["birefringence: HSE06, of the electrons alone, at long wavelengths; in size", "refractive index: HSE06, of the electrons alone, at long wavelengths"], "in_general": "Perturbation theory gives the electronic permittivity and, except in most magnets, the Born charges. Where it can't take the ground state's functional, another stands in. Harmonic vibrations give the ions' part. Against measurements, r²SCAN's electronic permittivity was typically 5% off (HSE06's 2%), at worst 31% high or 66% low, and the top frequency 3%. Across 120 crystals, r²SCAN's static permittivity was typically 4% off below 20, and 21% above. Our DFT code gives the electrons' response and force constants. A repeat uses VASP. Our own scripts take slopes where runs give only forces or Berry phases, impose symmetry and sum rules, find the modes, and apply Gonze and Lee's formulas."}, "notes": ["Our DFT code calculated the response to a field and the vibrations at Γ by perturbation theory in HSE06, for the relaxed crystal."], "structure": {"cell": {"a": 5.481}, "sites": [["Li", "4a", 0, 0, 0], ["Br", "4b", 0.5, 0.5, 0.5]], "relaxed_in": "HSE06", "starting_structure": "a measured one from the Crystallography Open Database"}, "values": {"electronic_permittivity": 3.24, "static_permittivity": 17.2, "refractive_index": 1.8, "birefringence": 0, "lowest_optical_vibration_at_Γ_in_cm⁻¹": 143, "highest_vibration_at_Γ_without_the_longitudinal_shift_in_cm⁻¹": 143, "highest_vibration_at_Γ_with_the_longitudinal_shift_in_cm⁻¹": 331}, "notes_on_the_results": {"notes": ["Electronic permittivity ε∞, with the ions held: 3.24. Well below the gap and above the vibrations, the mean gives a refractive index of 1.800.", "Born charges in e, as means over directions: Li +1.24, Br −1.24.", "Static permittivity, with the ions free and the cell held: 17.2. The ions' part comes from the vibration at 143 cm⁻¹, whose kinetic energy is 92% Li.", "Optical vibrations at Γ, without the longitudinal shift, in cm⁻¹: 143* (×3). Those marked * are infrared-active. With the field that a long polar wave brings, the highest frequency in any direction is 331 cm⁻¹."]}, "run_times": {"this_calculation": ["Our DFT code, HSE06 DFPT Γ-point phonons with their ground state (2 atoms, 6×6×6 k-mesh): 9 s on 16 vCPUs (Intel Xeon).", "Our DFT code, HSE06 single point (2 atoms, 4×4×4 k-mesh): 2 s on 16 vCPUs (Intel Xeon).", "Our DFT code, HSE06 DFPT permittivity and Born charges with their ground state (2 atoms, 4×4×4 k-mesh, 4×4×4 k-mesh for the field's response in a reduced basis, 3×3×3 k-mesh for the exact exchange in that response): 9 s on 16 vCPUs (Intel Xeon).", "Together these used 5.3 vCPU-minutes."]}}